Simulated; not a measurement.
{"formula": "La2NiPt6B", "space_group": "R-3m", "property": "orbital make-up of the electronic states", "method": {"name": "r²SCAN, with Löwdin's projections of the states", "program": "our DFT code", "known_error": "In our tests on 61 crystals, our DFT code and VASP agreed within 0.05 eV on a centre and 1 point on a share nine times in ten, but another choice of orbitals often changes a share by 10 to 60% of itself, and typically moves a centre by 0.1 eV, or by 0.3 for an early metal's d and 0.7 for a metal's p."}, "notes": ["Our DFT code projects the states on free atoms' orbitals, made orthogonal by Löwdin's method, and our own script averages over energy, so counts and shares are approximate.", "A shell's centre is the mean energy of the middle 80% of its filled states, over all its element's atoms, and its marks are the means around their 10% and 90% points. Its count includes its share of the bonds, so a formally empty shell has one too.", "Energies are from the Fermi level, and states are counted down to −12 eV, or −17 for La 5d and B 2p. A shell may have gaps between its marks, so its centre is a mean and needn't be a level. Weight in a distant band can pull a mark far out, and the centre too.", "Densities of states are of both spins, and are converged to about 5%, except beside narrow peaks and in dips. Those at the Fermi level are averaged over about 0.1 eV, so beside a steep edge they take in its tail.", "The rest of the states lies in shells that aren't named, such as most elements' outer s, or in no orbital, as between the atoms. Most metals' empty p shells aren't projected on, so their neighbours' counts and shares take in part of that weight.", "The d shell of La is wide enough to take in part of the neighbours' states, so its weight in the filled states and at the Fermi level can be too high.", "The f shell of La is empty in the free atom, so its count is mixed in from other states, and its weight in the filled states and at the Fermi level depends much on the projection.", "These states are calculated without spin–orbit coupling, which would split Pt 5d.", "The remaining notes are on the crystal's structure and ground state.", "r²SCAN can give a metal moments that are too large, or that the real one lacks, and can choose the wrong order."], "caution": "The crystal's structure or ground state is in some doubt; see the notes after the results.", "structure": {"cell": {"a": 5.687, "c": 19.418}, "sites": [["La", "6c", 0, 0, 0.2879], ["Ni", "3a", 0, 0, 0], ["Pt", "18h", 0.1584, 0.8416, 0.1044], ["B", "3b", 0, 0, 0.5]], "relaxed_in": "r²SCAN", "starting_structure": "a calculated one from the Alexandria database"}, "values": {"filled_shells": {"La 5d": {"electrons_per_atom": 2.0, "centre_eV": -3.21, "lower_mark_eV": -5.6, "upper_mark_eV": -0.8}, "La 4f": {"electrons_per_atom": 0.2, "centre_eV": -2.52, "lower_mark_eV": -4.6, "upper_mark_eV": -0.7}, "Ni 3d": {"electrons_per_atom": 8.7, "centre_eV": -2.14, "lower_mark_eV": -4.1, "upper_mark_eV": -0.9}, "Pt 5d": {"electrons_per_atom": 8.9, "centre_eV": -3.45, "lower_mark_eV": -5.7, "upper_mark_eV": -1.6}, "B 2p": {"electrons_per_atom": 2.7, "centre_eV": -5.33, "lower_mark_eV": -7.5, "upper_mark_eV": -0.9}}, "states_at_the_fermi_level_per_eV_per_atom": 0.39, "mean_states_per_eV_per_atom_in_ranges_from_the_fermi_level": {"−1.5 to 0 eV": 0.62, "−0.3 to 0 eV": 0.41, "0 to 0.3 eV": 0.54, "0 to 1.5 eV": 0.42}, "shares_at_the_fermi_level_percent": {"Pt 5d": 35, "Ni 3d": 20, "La 5d": 13, "B 2p": 8, "La 4f": 2, "the rest": 22}, "states_at_the_fermi_level_per_eV_per_atom_of_its_element": {"La 5d": 0.26, "La 4f": 0.035, "Ni 3d": 0.77, "Pt 5d": 0.23, "B 2p": 0.3}}, "ground_state": {"method": "r²SCAN", "program": "our DFT code", "energy_above_hull_meV_per_atom": 50, "magnetic_order": "antiferromagnetic", "kind_of_order_is_decided_in_this_method": false}, "notes_on_the_results": {"notes": ["Within 1.5 eV of the Fermi level the density of states, per eV and atom and averaged over about 0.1 eV, is highest (1.10) at the lower end of that range. Within 1.5 eV of the Fermi level it is lowest (0.20) at +0.95 eV.", "The remaining notes are on the crystal's structure and ground state.", "The magnetic order is undecided, since the lowest states are too close to rank with confidence.", "Against the structure on which the magnetic orders were first compared, the lowest one's relaxation strains the crystal by up to 1.3%."]}, "run_times": {"this_property": ["Our DFT code, r²SCAN single point with density of states (20 atoms, 7×7×7 k-mesh, 14×14×14 k-mesh for the density of states, spin-polarised): 4.2 min on 16 vCPUs (AMD EPYC)."]}}